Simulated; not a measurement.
{"title": "The resistivity that dilute Cl adds to PtSi", "method": "Plane-wave PAW DFT in our DFT code, at 570 eV with a Fermi–Dirac smearing of 0.1 eV. In a small cell of 64 sites, PBEsol relaxed each defect from one or more shaken starts with no symmetry, and the lowest end was searched for lower electronic and magnetic states in each functional but LAK, which is run without spin, and only where PBEsol finds no moment. A moment that gains under 0.01 eV is dropped. That form, and up to two within 0.2 eV of it, were then relaxed with their symmetry held in a large cell of 192 sites at the crystal's own lattice, which chose between them. The resistivity is that of a lone defect in the infinite metal, to all orders in the large cell's self-consistent potential (on 3×3×3 k-points), and is averaged over its equivalent sites and orientations. One at.% is one defect for each 100 of the crystal's atoms. Between the sites, a separate search in that small cell began from the host's own relaxed interstitials, with the guest in the place of a neighbouring host atom. Up to five of its lowest new ends were further starts, and were ranked in the large cell too. One is taken if it's lower by about 0.02 eV or more. At the Pt site, a separate search in that small cell began with the guest in holes beside the empty site, or in the place of an unlike neighbour that had moved onto it. A few of its lowest new ends were further starts, and were ranked in the large cell too. One is taken if it's lower by about 0.02 eV or more. r²SCAN, RPBE and LAK take the same structure, scaled to their own volume of the crystal. It's the cold, dilute limit, with no phonons, clusters or Kondo effect, and with no spin–orbit coupling unless that is named.", "our tests": "In our r²SCAN tests on about ten symmetric defects in six good metals, a denser mesh or a smearing of 0.04 eV changed the resistivity by at most 2%, and a cell of half the size by at most 4% (or 5% for one very weak scatterer). On 28 impurities' places, about twice as many fresh starts of the same kinds found nothing lower by more than about 0.01 eV, but other kinds of start often did. The functionals' spread is no bound on the error. Every guest between the sites also had a separate search, which began with it in a host atom's place. That found a lower form for about one in twelve, all in compounds, and their records give that form or tell of it. About half of all the guests between the sites also had a wider search in VASP, which led to a form lower than ours for about 4% of them, so some of the rest probably have one too. Where H, B, C, N, O, F, P, S, Cl or Ar stands for a host atom, it was also searched from farther off that site. That found a lower form or pair at about one site in five, as their records say. Other guests had that search only in a few roomy hosts. About 600 of the searched sites also had a wider search in VASP, which led to a still lower form or pair at about 4% of them, so some of the rest probably have one too.", "lab check": "This method passed its lab check on elemental metals. The main method differed from the measured residual resistivities of 67 solutes and vacancies, in 12 elemental metals, by 30% on average, where our limit for passing is 35%. The 6 vacancies were off by a factor of 1.6 on average (5 too high), and the 12 solutes in cobalt by a factor of 1.6 on average (11 too low). The worst was a magnetic solute, too low by a factor of 4.9 in r²SCAN, but within a quarter in three other functionals. The main method differed from 6 less certain values, among them Ru's only two, by a factor of 2.3 on average. We found no measurement for Rh, Ir or a compound.", "host": {"formula": "PtSi", "structure": "MnP type", "space group": "Pnma (62)", "a, b and c in PBEsol, Å": [5.58, 3.608, 5.919], "note": "In r²SCAN this crystal distorted by about 0.1 Å throughout its point defects' cells, so PBEsol relaxes it, and the other functionals only take that structure. In our separate runs the perfect crystal also has imaginary harmonic phonons in r²SCAN and RPBE, and very slight ones in PBEsol, though they hadn't converged with their meshes."}, "defects": [{"defect": "Cl as an extra atom that has pushed Pt off its site", "the added resistivity in the dilute limit, in µΩ·cm per at.%, as a mean over directions": {"PBEsol": 68.5, "r²SCAN": 67.5, "RPBE": 68.2, "LAK": 67.7}, "the methods' range, as % of their mean": 1, "that resistivity along each axis, in PBEsol": {"a": 71.7, "b": 62.2, "c": 71.7}, "that resistivity from the small cell, in PBEsol": {"relaxed": 65.0, "relaxed, with spin–orbit coupling": 69.9}, "the relaxed defect, in PBEsol": {"nearest atoms' distances from it, Å (and those of their sites in the perfect crystal)": ["1 Si at 2.13 (1.66)", "1 Pt at 2.49 (2.17)", "1 Pt at 2.49 (2.22)"], "largest move of a host atom, Å": 2.34, "its distance from the nearest site, which is Pt's, Å": 1.08, "host atoms that moved over 1 Å": ["Pt by 2.34 Å, to 1.93 Å from the nearest site, which is Si's"], "swelling of the crystal at a fixed number of sites, Å³, from the stress": 29.6, "Bader charge, e": -0.69, "host atoms' median Bader charges, e": {"Si": 1.14, "Pt": -1.13}}, "search": {"starts": 6, "of which ended in this form": 1, "next lowest ends, in PBEsol": [{"eV higher, in the large cell": 0.21, "nearest atoms": {"Si": 1, "Pt": 3}, "shortest distance, Å": 2.11}, {"eV higher, in the small cell": 0.41, "nearest atoms": {"Si": 1, "Pt": 2}, "shortest distance, Å": 2.11}, {"eV higher, in the small cell": 0.55, "nearest atoms": {"Si": 3, "Pt": 1}, "shortest distance, Å": 2.15}]}, "doubts": ["Some of these results are doubtful; see the notes after them."], "notes_on_the_results": {"doubts": ["A host atom has moved 2.34 Å from its site, so the method is less reliable for it.", "Even the large cell's outer half moves by 0.04 Å (rms), where under 0.01 is usual, so the defect's resistivity and energy may depend on the cell."]}}, {"defect": "Cl on the Si site", "the added resistivity in the dilute limit, in µΩ·cm per at.%, as a mean over directions": {"PBEsol": 52.4, "r²SCAN": 51.7, "RPBE": 53.4, "LAK": 51.9}, "the methods' range, as % of their mean": 3, "that resistivity along each axis, in PBEsol": {"a": 54.5, "b": 45.1, "c": 57.6}, "that resistivity from the small cell, in PBEsol": {"relaxed": 53.1, "with the host's atoms left on their sites": 42.2, "relaxed, with spin–orbit coupling": 57.4}, "the relaxed defect, in PBEsol": {"nearest atoms' distances from it, Å (and those of their sites in the perfect crystal)": ["1 Pt at 2.51 (2.16)", "2 Pt at 2.54 (2.30)", "2 Pt at 2.85 (2.63)", "1 Pt at 2.96 (2.85)", "1 Si at 2.97 (2.95)"], "largest move of a host atom, Å": 0.37, "distance from the site's middle, Å": 0.51, "swelling of the crystal at a fixed number of sites, Å³, from the stress": 9.3, "Bader charge, e": -0.41, "host atoms' median Bader charges, e": {"Si": 1.13, "Pt": -1.13}}, "search": {"starts": 2, "of which ended in this form": 2}}, {"defect": "Cl bound to a vacancy on the Pt site", "the added resistivity in the dilute limit, in µΩ·cm per at.%, as a mean over directions": {"PBEsol": 63.3, "r²SCAN": 62.2, "RPBE": 63.1, "LAK": 62.1}, "the methods' range, as % of their mean": 2, "that resistivity along each axis, in PBEsol": {"a": 62.7, "b": 58.7, "c": 68.3}, "that resistivity from the small cell, in PBEsol": {"relaxed": 63.6, "with the host's atoms left on their sites": 54.5, "relaxed, with spin–orbit coupling": 68.0}, "the relaxed defect, in PBEsol": {"nearest atoms' distances from it, Å (and those of their sites in the perfect crystal)": ["1 Si at 2.14 (1.72)", "2 Pt at 2.52 (2.23)"], "largest move of a host atom, Å": 0.47, "distance from the site's middle, Å": 1.0, "swelling of the crystal at a fixed number of sites, Å³, from the stress": 8.7, "Bader charge, e": -0.72, "host atoms' median Bader charges, e": {"Si": 1.13, "Pt": -1.12}}, "search": {"starts": 3, "of which ended in this form": 1, "next lowest ends, in PBEsol": [{"eV higher, in the large cell": 0.15, "nearest atoms": {"Si": 3}, "shortest distance, Å": 2.17}, {"eV higher, in the large cell": 0.16, "nearest atoms": {"Si": 3}, "shortest distance, Å": 2.16}]}}], "where it sits": {"about": "Each place's energy over the lowest one's, in eV, with any host atom that it replaces returned to the crystal. Vibrations are left out, and this doesn't say how much dissolves. The energies depend on the host's chemical potentials, and are given at the two outer bounds, where one of its own point defects costs nothing. A compound that forms a second phase first can stop an eV or more short of either. A functional is left out if those defects lack it, or if in it they would form by themselves. A place that is lowest at both bounds is lowest at any composition, and otherwise these don't settle it.", "at the bound that is rich in Pt": {"as an extra atom that has pushed Pt off its site": {"PBEsol": 2.87, "r²SCAN": 2.76, "RPBE": 2.49}, "on the Si site": {"PBEsol": 0.0, "r²SCAN": 0.0, "RPBE": 0.0}, "bound to a vacancy on the Pt site": {"PBEsol": 1.27, "r²SCAN": 0.96, "RPBE": 0.89}}, "at the bound that is rich in Si": {"as an extra atom that has pushed Pt off its site": {"PBEsol": 2.56, "r²SCAN": 2.36, "RPBE": 2.18}, "on the Si site": {"PBEsol": 0.66, "r²SCAN": 0.16, "RPBE": 0.27}, "bound to a vacancy on the Pt site": {"PBEsol": 0.0, "r²SCAN": 0.0, "RPBE": 0.0}}, "halfway between those": {"as an extra atom that has pushed Pt off its site": {"PBEsol": 2.39, "r²SCAN": 2.48, "RPBE": 2.2}, "on the Si site": {"PBEsol": 0.0, "r²SCAN": 0.0, "RPBE": 0.0}, "bound to a vacancy on the Pt site": {"PBEsol": 0.31, "r²SCAN": 0.4, "RPBE": 0.31}}}, "series": ["The resistivity of Cl between the sites in conductors for wiring", "The resistivity of foreign atoms between the sites of PtSi", "The resistivity of Cl in place of an atom in conductors for wiring", "The resistivity of foreign atoms on the Si site of PtSi", "The resistivity of foreign atoms on the Pt site of PtSi"], "structures, in PBEsol": {"crystal": {"primitive vectors, Å": [[0.0, -3.6078, 0.0], [-5.5804, 0.0, 0.0], [0.0, 0.0, -5.9187]], "atoms, Å": ["Si -1.7996 -2.7058 -2.4607", "Si -3.7808 -0.9019 -3.4579", "Si -4.5898 -2.7058 -0.4986", "Si -0.9906 -0.9019 -5.42", "Pt -2.8051 -2.7058 -4.7822", "Pt -2.7753 -0.9019 -1.1365", "Pt -0.0149 -2.7058 -4.0958", "Pt -5.5654 -0.9019 -1.8229"], "supercell, in primitive vectors": [[-3, 2, 0], [-3, -2, 0], [3, 0, 2]]}, "Cl as an extra atom that has pushed Pt off its site": {"place in the crystal, Å": [-8.617, 8.087, 0.083], "nearest atoms, from there": ["Cl 0 0 0", "Si -2.059 0.069 -0.553", "Pt 0.45 -2.027 -1.375", "Pt 0.388 2.023 -1.403", "Si 1.284 0.012 -2.631", "Si 2.257 -1.877 0.309", "Si -0.817 1.714 2.292", "Si 2.154 2.027 0.356", "Si -1.106 -1.716 2.237", "Pt 1.179 -1.636 2.389", "Pt -2.672 0.081 1.756", "Si 1.094 0.56 3.033", "Pt 3.069 0.196 1.6", "Pt -2.591 -1.749 -1.921", "Pt 0.25 3.542 1.045", "Pt -2.55 1.906 -1.92", "Pt 0.182 -3.74 0.937", "Si -1.56 -3.532 -0.623", "Si -1.534 3.646 -0.581", "Si -0.748 -1.771 -3.525", "Si -0.756 1.806 -3.566", "Si -3.625 -1.818 0.422", "Pt 3.164 -1.709 -1.958", "Si 4.064 0.082 -0.626", "Si -3.608 1.942 0.433", "Pt 3.119 1.881 -1.962"]}, "Cl on the Si site": {"place in the crystal, Å": [-1.8, -2.706, -2.461], "nearest atoms, from there": ["Cl 0.502 0 0.097", "Pt -1.091 0 -2.393", "Pt -1.129 -1.942 1.392", "Pt -1.129 1.942 1.392", "Pt 1.882 0 -1.993", "Si -1.939 -1.765 -0.961", "Si -1.939 1.765 -0.961", "Pt 1.879 2.013 0.807", "Pt 1.879 -2.013 0.807", "Si -2.757 0 1.92", "Si 2.806 0 1.976", "Si 0.75 1.835 2.976", "Si 0.75 -1.835 2.976", "Si 0 -3.576 0.026", "Si 0 3.576 0.026", "Si 0.758 -1.819 -3.002", "Si 0.758 1.819 -3.002", "Pt -1.01 0 3.586", "Si 3.561 1.811 -1.005", "Si 3.561 -1.811 -1.005", "Pt -3.826 0 -1.655", "Pt -3.818 -1.791 0.622", "Pt -3.818 1.791 0.622", "Pt 1.776 -3.591 -1.621", "Pt 1.776 3.591 -1.621", "Pt -1.01 -3.607 -2.319", "Pt -1.01 3.607 -2.319"]}, "Cl bound to a vacancy on the Pt site": {"place of the site that lost its atom, Å": [-2.805, -2.706, -4.782], "nearest atoms, from there": ["Cl -0.199 0 -0.975", "Si 0.8 0 2.078", "Si -0.969 -1.586 1.302", "Si -0.969 1.586 1.302", "Si -2.252 0 -1.578", "Si 1.906 -1.91 -0.626", "Si 1.906 1.91 -0.626", "Pt 2.705 0 0.642", "Pt -2.902 0 0.721", "Pt 0.16 2.006 -2.46", "Pt 0.16 -2.006 -2.46", "Pt 0.023 -3.451 0.015", "Pt 0.023 3.451 0.015", "Si 1.041 0 -3.679", "Pt 0.031 -1.785 3.7", "Pt 0.031 1.785 3.7", "Si 3.777 0 -1.629", "Si -3.818 1.87 -0.597", "Si -3.818 -1.87 -0.597", "Si -1.759 3.583 -1.622", "Si -1.759 -3.583 -1.622", "Si 0.992 -3.57 2.325", "Si 0.992 3.57 2.325", "Pt -2.745 -1.818 2.957", "Pt -2.745 1.818 2.957"]}}, "run_times": ["PBEsol relaxation of the perfect crystal in our DFT code (8 atoms): 22 s on 8 vCPUs (AMD EPYC).", "PBEsol relaxations from several starts, without symmetry, in our DFT code, 5 runs (64 to 65 atoms): 149 to 2,736 s each on 16 vCPUs (AMD EPYC, Intel Xeon).", "PBEsol relaxation in our DFT code, 4 runs (192 to 193 atoms): 327 to 930 s each on 16 vCPUs (AMD EPYC, AMD EPYC 9755, Intel Xeon).", "PBEsol relaxation in our DFT code, in which at least one calculation stopped for want of memory, 2 runs: 544 to 1,381 s each on 16 vCPUs (AMD EPYC, Intel Xeon Platinum 8488C).", "PBEsol relaxation in our DFT code, 2 runs (192 to 193 atoms): 23 to 26 s each on one H100.", "PBEsol search for lower electronic states in our DFT code, 3 runs (64 to 65 atoms): 229 to 379 s each on 16 vCPUs (AMD EPYC, AMD EPYC 9755, Intel Xeon 6975P-C).", "r²SCAN stresses of the perfect crystal, for its volume, in our DFT code (8 atoms): 45 s on 8 vCPUs (AMD EPYC).", "r²SCAN search for lower electronic states in our DFT code, 3 runs (64 to 65 atoms): 320 to 1,276 s each on 16 vCPUs (AMD EPYC, Intel Xeon 6975P-C, Intel Xeon Platinum 8488C).", "RPBE stresses of the perfect crystal, for its volume, in our DFT code (8 atoms): 37 s on 8 vCPUs (AMD EPYC).", "RPBE search for lower electronic states in our DFT code, 3 runs (64 to 65 atoms): 175 to 448 s each on 16 vCPUs (AMD EPYC, AMD EPYC 9755, Intel Xeon 6975P-C).", "PBEsol residual resistivity in our DFT code, 8 runs (64 to 193 atoms): 77 to 1,782 s each on 16 vCPUs (AMD EPYC, Intel Xeon, Intel Xeon 6975P-C, Intel Xeon Platinum 8259CL).", "r²SCAN residual resistivity in our DFT code, 3 runs (192 to 193 atoms): 428 to 1,574 s each on 16 vCPUs (AMD EPYC, Intel Xeon).", "RPBE residual resistivity in our DFT code, in which at least one calculation stopped for want of memory, 3 runs: 336 to 1,069 s each on 16 vCPUs (AMD EPYC, Intel Xeon, Intel Xeon 6975P-C).", "RPBE residual resistivity in our DFT code, 3 runs (192 to 193 atoms): 22 to 27 s each on one H100.", "LAK stresses of the perfect crystal, for its volume, in our DFT code (8 atoms): 73 s on 8 vCPUs (Intel Xeon).", "LAK residual resistivity in our DFT code (193 atoms): 867 s on 16 vCPUs (Intel Xeon).", "PBEsol+SOC residual resistivity in our DFT code, in which at least one calculation stopped for want of memory: 707 s on 16 vCPUs (Intel Xeon).", "PBEsol+SOC residual resistivity in our DFT code (65 atoms): 31 s on one H100.", "PBEsol single point on the perfect supercell in our DFT code, 2 runs (64 to 192 atoms): 10 to 32 s each on 16 vCPUs (AMD EPYC).", "r²SCAN single point on the perfect supercell in our DFT code (192 atoms): 41 s on 16 vCPUs (AMD EPYC).", "RPBE single point on the perfect supercell in our DFT code (192 atoms): 35 s on 16 vCPUs (AMD EPYC).", "PBEsol stresses of the perfect crystal, for its volume, in our DFT code (8 atoms): 42 s on 8 vCPUs (AMD EPYC).", "LAK residual resistivity in our DFT code, in which at least one calculation stopped for want of memory, 2 runs: 277 to 293 s each on 16 vCPUs (AMD EPYC).", "LAK residual resistivity in our DFT code, 2 runs (192 atoms): 28 to 29 s each on one H100.", "PBEsol+SOC residual resistivity in our DFT code, 2 runs (64 atoms): 423 to 1,172 s each on 16 vCPUs (AMD EPYC, Intel Xeon)."]}